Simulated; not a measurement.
{"formula": "Zn2TeSe", "space_group": "P-4m2", "property": "point defect", "of": {"defect": "Li on Zn's site"}, "method": {"name": "HSE06 supercell at one k-point, with the atoms held where r²SCAN+rVV10 left them after a search in PBEsol, and corrected for its size", "program": "VASP 6.6.1, with our DFT code for the band gap and the permittivities, and pydefect 0.10.1 for the correction", "known_error": "Only two deep acceptors' levels were checked, which were 0.06 and 0.13 eV deeper than measured."}, "notes": ["Charges from +1 to −1 were calculated, in a supercell of 48 atoms whose images lie 11.0 Å apart. There, at one mean-value k-point, away from Γ, VASP relaxed eight defect structures with PBEsol, and then, with r²SCAN+rVV10, the best at each charge that the defect held. A relaxation stops, often at its first step in the second functional, once it is predicted to gain under 4 meV more in the first or 8 meV in the second, and that gain is counted. One that runs out of steps may have up to 50 meV left. The size correction (after Kumagai and Oba) uses a static permittivity of 9.9 to 10.1 by axis.", "Only the nearest neighbours are listed, so longer bonds may be left out.", "A shallow level's depth isn't the hybrid's own, since the model takes its mass and permittivity from the study in r²SCAN.", "The remaining notes are on the crystal's structure and ground state.", "The gap in r²SCAN+rVV10 is typically 20 to 30% too narrow, by our tests.", "With spin–orbit coupling a gap in r²SCAN+rVV10 is usually too narrow, so it needn't be nearer the real one than the gap without."], "caution": "Some of these results are doubtful; see the notes after them.", "values": {"host_band_gap_eV": 1.99, "stable_charges": [0, -1], "transition_levels": [{"charges": "0/-1", "above_valence_band_eV": 0.07, "below_conduction_band_eV": 1.91, "kind": "shallow acceptor"}]}, "structure": {"cell": {"a": 4.152, "c": 5.847}, "sites": [["Zn", "2g", 0, 0.5, 0.2686], ["Te", "1a", 0, 0, 0], ["Se", "1c", 0.5, 0.5, 0.5]], "relaxed_in": "r²SCAN+rVV10", "starting_structure": "an ordered model of a disordered alloy, made by putting other elements into a structure from the Materials Project or the Crystallography Open Database and relaxing it with the learned potential PET-OMat"}, "ground_state": {"method": "r²SCAN+rVV10", "program": "our DFT code", "energy_above_hull_meV_per_atom": 25, "magnetic_order": "none"}, "repeats": [{"of": "the study of a defect in HSE06", "report": ["Our DFT code repeated one HSE06 run for each charge that counts, on the structure that was picked from VASP's runs, with its own PAW files. Counting from the valence-band top, it has (0/−1) shallow, about 0.072 eV from the valence-band top by a hydrogen-like model (shallow, about 0.072 eV from the valence-band top by a hydrogen-like model). VASP's values are in brackets. Any hydrogen-like estimate comes from our DFT code's own mass. The gap, the step from the supercell's k-point to the true valence-band top and the permittivity weren't repeated. Our DFT code's orbitals weren't examined, so VASP's runs decide which states count. A shallow level is a hydrogen-like estimate, and the search for a deeper state wasn't repeated.", "VASP finds no donor level, and the states that our DFT code repeated give none.", "The repeat doesn't remove any doubt that the notes give."], "run_times": {"this_calculation": ["Our DFT code, HSE06 single point, 2 runs (48 atoms, 1 k-point): 58 s (charged cell) and 2.5 min on 16 vCPUs.", "pydefect, finite-size charge corrections: 2 s on 4 vCPUs (Intel Xeon).", "Our DFT code, r²SCAN+rVV10 single point with band energies (4 atoms, 245 k-points, bands at 26 k-points): 8 s on 4 vCPUs (AMD EPYC).", "Together these used 56 vCPU-minutes."]}}], "notes_on_the_results": {"notes": ["VASP then ran HSE06 on two of the defect's structures and on the perfect cell, with the atoms held. Those are the states that were stable in r²SCAN or might become so, and the hybrid hasn't tested any other charge. The valence-band top is the perfect cell's highest level, moved by r²SCAN's step from its k-point to the true top, and the gap of 2.0 eV is HSE06's by our DFT code. These values leave out spin–orbit coupling, which narrows the ground state's gap by 0.23 eV.", "As the Fermi level rises through the gap, the defect's charge goes from 0 to −1. (0/−1) is shallow: no deeper state of its hole was found, and a hydrogen-like model with a calculated band mass of 0.53 free-electron masses binds it by roughly 0.072 eV. No positive state was found to be stable in the gap.", "Counting from the valence-band top, the study from r²SCAN+rVV10's energies, in the same gap, has (0/−1) shallow, about 0.072 eV from the valence-band top by a hydrogen-like model.", "At a charge of −1, it has 2 Se at 2.49 Å and 2 Te at 2.65 Å, where Zn had 2 Se at 2.48 Å and 2 Te at 2.60 Å.", "In HSE06 some of the charge is in a band at a charge of 0, so that state is left out.", "These further numbers aren't settled. A state at a charge of 0 isn't counted, since some of the charge is in a band. If it is counted, then by HSE06's own states, at 0 and −1, (0/−1) lies 0.28 eV above the valence-band top. The energy of so spread a hole depends on the cell. At its one k-point, the perfect crystal's highest filled level lies 0.09 eV below the valence-band top, and the hole gains up to 0.11 eV by exchange with itself.", "The remaining notes are on the crystal's structure and ground state.", "Another structure of this formula, one from Alexandria in space group I-42d, lies 11 meV per atom below the crystal."]}, "run_times": {"this_property": ["Our DFT code, r²SCAN single point, 2 runs (4 atoms): 8 s (96 k-points) and 14 s (392 k-points) on 4 vCPUs (Intel Xeon).", "Our DFT code, r²SCAN single point with band energies, 3 runs (4 atoms): from 7 s (96 k-points, bands at 3 k-points) to 19 s (96 k-points, bands at 78 k-points) on 4 vCPUs (Intel Xeon), summing to 35 s.", "Our DFT code, HSE06 single point with band energies (4 atoms, 108 k-points, bands at 1 k-point): 13 s on 16 vCPUs (AMD EPYC).", "Our DFT code, r²SCAN DFPT Γ-point phonons, permittivity and Born charges with their ground state (4 atoms, 150 k-points, 968-point k-mesh for the density and further k-points of its own for the field's response): 1.9 min on 4 vCPUs (Intel Xeon).", "pydefect, finite-size charge corrections, 8 runs: 2 to 4 s each on 4 vCPUs (Intel Xeon), summing to 20 s.", "Its runs, timed or not, include those on the perfect crystal, and the semilocal search for the defect's structures."]}}